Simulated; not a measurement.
{"formula": "Ca2BiF", "space_group": "P2_1/c", "property": "core-level binding energy in X-ray photoemission", "of": {"line": "F 1s"}, "method": {"name": "HSE06 without the valence electrons' spin–orbit coupling, with a core electron taken out of one atom in a supercell of 32 atoms, and the valence electrons relaxed (ΔSCF)", "program": "dft", "known_error": "In our tests without moments, this calculation in HSE06 missed 25 measured lines of B to Ti by 0.45 eV on average, mostly on the low side."}, "notes": ["The hole leaves the supercell charged. The DFT code adds 0.28 eV for its periodic images, with the electrons' permittivity of 7.2 to 8.1 that it gives in r²SCAN.", "Counted from the valence band's top, an energy tells as much of that top as of the atom's charge, and a spectrum that is counted from the Fermi level would lie higher.", "If the valence band's top is mainly of the p states of Bi, spin–orbit coupling would raise it, and the energy with it, by tenths of an eV.", "The energies are the calculation's own, with no measured line to set their scale. In the supercell, the DFT code's search for a lower state of the electrons was off. Satellites, vibrations and surfaces are left out.", "The remaining notes are on the crystal's structure and ground state.", "Without spin–orbit coupling, the gap in r²SCAN+rVV10 of a compound of Pb, Bi or Po can be far wider than the real one, as it is in PbTe and Bi₂Te₃.", "With spin–orbit coupling a gap in r²SCAN+rVV10 is usually too narrow, so it needn't be nearer the real one than the gap without."], "values": {"binding_energy_from_the_valence_band_top_eV": 684.9, "counted_from": "the valence band's top"}, "structure": {"cell": {"a": 9.001, "b": 6.67, "c": 7.064, "beta": 101.91}, "sites": [["Ca", "4e", 0.0428, 0.2398, 0.3807], ["Ca", "4e", 0.3574, 0.5064, 0.2185], ["Bi", "4e", 0.2821, 0.5113, 0.688], ["F", "4e", 0.0993, 0.0449, 0.6561]], "relaxed_in": "r²SCAN+rVV10", "starting_structure": "a calculated one from the Alexandria database"}, "ground_state": {"method": "r²SCAN+rVV10", "program": "dft", "energy_above_hull_meV_per_atom": 18, "magnetic_order": "none"}, "notes_on_the_results": {"notes": ["The same calculation in plain r²SCAN gives 685.98 eV. Part of that difference is the core's own, and alike in all of the element's crystals."]}, "run_times": {"this_property": ["HSE06 single point (16 atoms, 24 k-points): 46 s on 16 vCPUs (Intel Xeon).", "r²SCAN DFPT permittivity and Born charges with their ground state (16 atoms, 48 k-points, 384-point k-mesh for the density and further k-points of its own for the field's response): 6.7 min on 16 vCPUs (Intel Xeon).", "pydefect, image-charge correction: 2 s on 4 vCPUs (AMD EPYC).", "HSE06 ΔSCF core-level binding energy from a ground state and a spin-polarised core-hole run (32 atoms, 12 k-points): 40 min on 32 vCPUs (Intel Xeon).", "r²SCAN+rVV10 single point (16 atoms, 24 k-points): 20 s on 4 vCPUs (Intel Xeon).", "r²SCAN single point (16 atoms, 24 k-points): 22 s on 4 vCPUs (Intel Xeon).", "r²SCAN ΔSCF core-level binding energy from a ground state and a spin-polarised core-hole run (32 atoms, 12 k-points): 2.9 min on 16 vCPUs (Intel Xeon).", "Together these used 24 vCPU-hours."]}}